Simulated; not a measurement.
{"molecule": "AlH(OSiH3)", "what": "The cross section and rate for the ionisation of hydrido(siloxo)aluminium by electrons, with its polarisability, in the gas", "formula": "H4AlOSi", "ligands": {"OSiH3": "siloxo"}, "about": "Each species is calculated as one molecule in vacuum, in its lowest form found. Molecules are chosen to fill series, and some have never been made.", "series": ["The ions of Al(OSiH3)X, in the gas", "The ions of AlHX, in the gas", "The ions of AlHₙ(OSiH3), in the gas"], "method": {"structure": "The lowest form found of the neutral, a doublet, from starts that the learned potential OrbMol-v2 proposed. It was relaxed in ωB97X-D3(BJ), in PySCF.", "cross_section": "The binary-encounter-Bethe (BEB) model of Kim and Rudd (Phys. Rev. A 50, 3954), a formula with no fitted constant, on the binding and kinetic energies of Hartree–Fock orbitals from PySCF 2.15.1. Those are in def2-TZVP. The level with the largest share (97%) of the orbital that ωB97X-D3(BJ)'s ion lacks is moved to ωB97M-V's vertical ionisation energy, as is any that lies above that, and the others keep Hartree–Fock's energies, which are often too deep. The rates depend strongly on those levels, so they're rougher than the peak. It's the total over all the ions that a collision gives, but leaves out excitation followed by autoionisation. Orbitals of like energies are listed together. Atoms beyond Ne have that basis uncontracted, and SBKJC core potentials, after Huo and Kim (Chem. Phys. Lett. 319, 576). Ionisation from those cores is left out.", "on_G₀W₀'s_levels": "The same sum, on ωB97X-D3(BJ)'s orbitals in that basis, with their binding energies from PySCF's G₀W₀ (density-fitted, by analytic continuation), and with no level moved. Each estimates a band of the photoelectron spectrum, without spin–orbit coupling, though beyond about 20 eV a real band often breaks up into satellites. Levels that DFT puts deeper than 40 eV only keep DFT's energies, and are marked so. A level's make-up is Löwdin's, in the free atoms' orbitals. Each spin has levels of its own, which only roughly stand for the ion's multiplets.", "dipole_and_polarisability": "ωB97M-V without its VV10 term, in PySCF, with all electrons in x2c-TZVPPall and diffuse functions. The polarisability is the electronic part alone, from the dipole in small static fields."}, "checks_against_measurements": ["On 13 measured peak cross sections of main-group molecules (etchants, CO2 and halides of Si, Ga, Ge and Sn), BEB on Hartree–Fock's levels is off by a mean of 1.54 Å² (20.6%), and it misses the limits that were set beforehand (20% in values, 50% in their differences, and 85% of those with the right sign). Its mean signed error is -9.8%, and its largest is 3.71 Å². Its differences between related molecules are 38% off, and 10 of the 11 that are clearly not zero have the right sign. On those 13, BEB on G₀W₀'s levels is off by 22.7%, and misses the limits too. On 7 more (alcohols, oxides of nitrogen and C2H2), which are too few to judge, the two are off by 12.5% and 20.6%, or 16.1% and 19.5% with a rough value for SiMe4.", "The rates, and the cross sections away from the peak, aren't checked.", "On 240 measured photoelectron bands up to 20 eV, of 50 small closed-shell molecules with no metal (matched in order), G₀W₀ is off by a mean of 0.24 eV (1.6%) and at most 1.0 eV, which passes the limit of 3% that was set beforehand. On 58 measured first bands of closed shells, many with heavy atoms, G₀W₀ is off by a mean of 0.15 eV (1.3%) and at most 0.5 eV, which passes the limit of 3% that was set beforehand. Radicals' aren't checked.", "On 16 measured polarisabilities (of hydrides, halides, three metallocenes and OsO4), ωB97M-V is off by a mean of 0.31 Å³ (3.6%), which passes the limit of 6% that was set beforehand, as do its trends. It had no case like this one, so this counts as unchecked."], "vertical_ionisation_energy_eV": {"ωB97M-V": 7.81, "PBE0-D3(BJ)": 8.0, "r²SCAN-D4": 8.03, "B2GP-PLYP-D3(BJ)": 7.9, "CCSD(T)": 7.88}, "Hartree–Fock_orbitals_[binding_eV,kinetic_eV,electrons]": [[8.5, 13.2, 1, "moved to the ionisation energy"], [12.3, 26.3, 4], [12.5, 15.3, 1], [13.7, 16.1, 1], [15.1, 41.7, 4], [16.6, 29.9, 2], [20.2, 29.2, 2], [35.5, 72.1, 2], [558.9, 794.4, 2]], "BEB_cross_section_Å²": {"8 eV": 0.0357, "10 eV": 0.428, "12 eV": 0.768, "15 eV": 1.82, "20 eV": 3.95, "30 eV": 6.77, "50 eV": 8.65, "70 eV": 8.85, "100 eV": 8.38, "200 eV": 6.4, "500 eV": 3.66, "1000 eV": 2.19}, "its_peak": {"eV": 65, "Å²": 8.87}, "BEB_rate_coefficient_for_Maxwellian_electrons_m³_per_s": {"kT = 2 eV": {"value": 4.9e-16, "with_the_methods'_highest_and_lowest_ionisation_energies": [4.3e-16, 4.9e-16]}, "kT = 3 eV": {"value": 2.9e-15, "with_the_methods'_highest_and_lowest_ionisation_energies": [2.7e-15, 2.9e-15]}, "kT = 5 eV": {"value": 1.5e-14, "with_the_methods'_highest_and_lowest_ionisation_energies": [1.5e-14, 1.5e-14]}, "kT = 10 eV": {"value": 7e-14, "with_the_methods'_highest_and_lowest_ionisation_energies": [6.9e-14, 7e-14]}}, "on_G₀W₀'s_levels": {"G₀W₀_levels_[binding_eV,kinetic_eV,electrons,make-up]": [[8.2, 14.7, 1, "42% Al 3p, 32% Al 3s"], [11.7, 31.8, 4, "46% H 1s, 34% O 2p"], [12.2, 16.1, 1, "52% H 1s, 21% Al 3s"], [13.0, 19.2, 1, "50% H 1s, 21% Al 3s"], [13.8, 36.8, 4, "55% O 2p, 22% Si 3p"], [15.5, 31.5, 2, "38% O 2p, 29% H 1s"], [18.6, 26.2, 2, "38% O 2p, 32% Si 3s"], [30.1, 72.6, 2, "78% O 2s"], [522.6, 793.8, 2, "100% O 1s", "DFT's"]], "BEB_cross_section_Å²": {"10 eV": 0.286, "12 eV": 0.637, "15 eV": 1.91, "20 eV": 4.27, "30 eV": 7.26, "50 eV": 9.27, "70 eV": 9.48, "100 eV": 8.97, "200 eV": 6.85, "500 eV": 3.9, "1000 eV": 2.34}, "its_peak": {"eV": 64, "Å²": 9.5}, "BEB_rate_coefficient_for_Maxwellian_electrons_m³_per_s": {"kT = 2 eV": 4.1e-16, "kT = 3 eV": 2.8e-15, "kT = 5 eV": 1.6e-14, "kT = 10 eV": 7.5e-14}, "agreement": "Its first level, at 8.24 eV, is 6% above ωB97M-V's vertical ionisation energy. Its peak is 7% above that on Hartree–Fock's levels, and its rate at kT = 3 eV is 5% below theirs."}, "in_ωB97M-V": {"dipole_moment_D": 0.87, "mean_polarisability_Å³": 10.1}, "atoms_in_ωB97X-D3(BJ)_Å": "Al 0.000 0.000 0.000; H -1.403 0.766 -0.128; Si 2.790 0.842 -1.473; O 1.277 0.654 -0.897; H 3.440 2.005 -0.819; H 2.743 1.074 -2.938; H 3.606 -0.371 -1.208", "run_times": ["ωB97X-D3(BJ) relaxations of a neutral species, with its vibrations, and its single points in four functionals and with spin–orbit coupling, and its ions at that structure, its Hartree–Fock orbitals and its dipole in small fields, in PySCF (7 atoms): 266 s on 4 vCPUs (AMD EPYC).", "ωB97X-D3(BJ) single points of a neutral and its cation, with the neutral's Hartree–Fock orbitals and G0W0 levels, in PySCF (7 atoms): 43 s on 4 vCPUs (Intel Xeon)."]}